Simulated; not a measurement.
{"formula": "ScHf2CuAu2Zn3", "space_group": "Amm2", "property": "optical response and colour of a metal", "method": {"name": "r²SCAN", "program": "dft", "known_error": "In our tests on 21 metals, its reflectance near 633 nm missed the measured one by 4 percentage points in the median, but by 19 to 28 in copper, TiN and AuAl₂, and in an earlier test by 38 in VN."}, "notes": ["The spectrum is that of independent particles, without local fields or spin–orbit coupling. The free electrons' damping isn't calculated, but taken as 0.1 eV. The transitions between bands are smeared by 0.1 eV, and their lifetimes, which would smooth peaks and dips, are left out.", "A reflectance is a flat surface's at normal incidence, and the colour is that of its mirror reflection in daylight. They and ε are means over polarisations. The film is free-standing and has that mean ε, and the sunlight is AM1.5G. The sphere is far smaller than the wavelength, and a value for a range is a mean over photon energy.", "r²SCAN puts the filled d bands of Au too high, so any transitions from them begin too low, in a true metal by some tenths of an eV.", "The lowest plasmon is taken as the first energy at which ε₁ rises through zero with an ε₂ under 2, or under 5 if that zero is sharp. The strongest peak of energy loss can lie far higher. Over 8 eV ε₁ often grazes zero, so the plasmon can be many eV wide, and another zero could have counted. Its energy hasn't been tested against measurement."], "values": {"unscreened_plasma_energy_of_free_electrons_eV": 3.56, "least_unscreened_plasma_energy_over_polarisations_eV": 1.93, "polarisation_of_plasmon_and_onset": "along a", "lowest_plasmon_eV": 13.2, "interband_onset_eV": null, "reflectance_percent": {"450 nm": 52, "550 nm": 56, "633 nm": 60, "650 nm": 60}, "permittivity_at_633_nm": {"ε1": -2.5, "ε2": 25}, "interband_ε2": {"0.5 eV": 39, "0.75 eV": 38, "1 eV": 29, "1.25 eV": 28, "1.5 eV": 30, "2 eV": 24, "3 eV": 11, "5 eV": 9.3}, "plasmonic_quality_−ε1/ε2_at_633_nm": 0.1, "colour_CIELAB": {"L*": 80, "a*": 1, "b*": 5, "C*": 5}, "sunlight_absorbed_by_an_opaque_piece_percent": 42, "daylight_through_a_10_nm_film_percent": 22, "width_of_hyperbolic_range_eV": 0.0, "absorption_of_a_small_sphere_in_water_um2_per_um3": {"400 to 700 nm": 17, "700 to 1350 nm": 4.5}, "mean_interband_ε2_from_800_to_2500_nm": 32}, "structure": {"cell": {"a": 3.46, "b": 12.428, "c": 7.185}, "sites": [["Sc", "2a", 0, 0, 0], ["Hf", "4d", 0, 0.197, 0.4092], ["Cu", "2a", 0, 0, 0.6015], ["Au", "4e", 0.5, 0.1673, 0.1067], ["Zn", "2b", 0.5, 0, 0.3527], ["Zn", "4e", 0.5, 0.126, 0.7322]], "relaxed_in": "r²SCAN", "starting_structure": "a calculated one from the Open Quantum Materials Database"}, "ground_state": {"method": "r²SCAN", "program": "dft", "energy_above_hull_meV_per_atom": 20, "magnetic_order": "none"}, "notes_on_the_results": {"notes": ["The free electrons' plasma energy is 3.56 eV (5.4 along a, 2.3 along b and 1.9 along c). The plasmon is given for light polarised along a, where the crystal conducts best. That polarisation's ε₁ first rises through zero at 3.25 eV, but with an ε₂ of 9.9 that is too damped to count as a plasmon. The lowest zero that is sharp, or has little loss, is the plasmon at 13.20 eV.", "For light polarised along a, the ε₂ of the transitions between bands is already over 1 at 0.3 eV, the lowest energy that is looked at, so no onset is given. A clear window, in which it stays under 1 just above the plasmon, is looked for only where the plasmon lies under 5 eV.", "At 633 nm, by axis, ε is −8.3 + 19i along a, −1.2 + 28i along b and 1.9 + 27i along c. Depending on the polarisation, it reflects 63% along a, 59% along b and 58% along c, a contrast of 5 points.", "The absorption of a small sphere of it in water has no strong, clear peak between 0.5 and 5 eV, but rises to 54 μm² per μm³ by 5 eV. The sphere's plasmon needs ε₁ near −3.5 and a small ε₂.", "From 0.3 eV, the lowest energy that is looked at, to 2.04 eV, ε₁ is negative for one polarisation and positive for another, and that is the widest of several such stretches. But to count as hyperbolic it has to be larger in size than ε₂ in both, and no such range is 0.05 eV wide. Within that stretch it comes nearest at 0.52 eV, where ε is −98 + 40i along a, 20 + 54i along b and 38 + 51i along c."]}, "run_times": {"this_property": ["r²SCAN single point with independent-particle optics (9 atoms, 396 k-points, 99-point k-mesh for the optics, 142 bands, k·p interpolation between the k-points): 2.1 min on 4 vCPUs (AMD EPYC)."]}}